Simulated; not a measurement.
{"formula": "AgIn3Sn2Se8", "space_group": "R3m", "property": "plasma frequency and Fermi velocity", "method": {"name": "r²SCAN+rVV10", "program": "The DFT code and BoltzTraP2 26.3.1", "known_error": "In our tests on 28 metals, its plasma frequencies missed the measured ones by 13% in the median and were mostly too high, most of all in the magnets Fe and FeSn, at 1.7 and 2.6 times the measured."}, "notes": ["BoltzTraP2 interpolated the bands from 77 irreducible k-points. The sums over the Fermi surface are at 300 K, without spin–orbit coupling. The plasma frequency is Drude's, unscreened. All electrons are taken to have one mean free path λ, which isn't calculated. Correlations that make electrons heavier are left out."], "structure": {"cell": {"a": 8.242, "c": 19.269}, "sites": [["Ag", "3a", 0, 0, 0], ["In", "9b", 0.1609, 0.8391, 0.2132], ["Sn", "3a", 0, 0, 0.3726], ["Sn", "3a", 0, 0, 0.7639], ["Se", "3a", 0, 0, 0.1359], ["Se", "3a", 0, 0, 0.6221], ["Se", "9b", 0.149, 0.851, 0.4639], ["Se", "9b", 0.1756, 0.8244, 0.9586]], "relaxed_in": "r²SCAN+rVV10", "starting_structure": "a calculated one from the Alexandria database"}, "values": {"plasma_frequency_eV": 2.14, "rms_fermi_velocity_1e5_m_per_s": 5.07, "resistivity_times_mean_free_path_1e-16_ohm_m2": 56.0, "lowest_plasma_frequency_eV": 1.76, "highest_plasma_frequency_eV": 2.31, "resistivity_times_mean_free_path_along_best_axis_1e-16_ohm_m2": 48.1, "resistivity_times_mean_free_path_along_worst_axis_1e-16_ohm_m2": 83.9}, "ground_state": {"method": "r²SCAN+rVV10", "program": "dft", "energy_above_hull_meV_per_atom": 52, "magnetic_order": "none"}, "notes_on_the_results": {"notes": ["The plasma frequency is 2.31 eV in the ab plane and 1.76 along c, with a root mean square of 2.14. On their own k-mesh, these sums have 0.18 states per eV and atom at the Fermi level.", "The resistivity times λ is 48.1 × 10⁻¹⁶ Ω m² in the ab plane and 83.9 along c, with a harmonic mean of 56.0."]}, "run_times": {"this_property": ["r²SCAN+rVV10 single point with band energies, 3 runs (14 atoms, 5×5×5 k-mesh): from 16 s (bands at 32 k-points) to 64 s (bands at 320 k-points) on 16 vCPUs (AMD EPYC), summing to 1.8 min.", "BoltzTraP2, band interpolation and Boltzmann transport, 2 runs (14 atoms, 5 bands): 3 s (32 irreducible k-points) and 3 s (77 irreducible k-points) on 4 vCPUs (AMD EPYC).", "Together these used 29 vCPU-minutes."]}}